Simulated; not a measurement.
{"formula": "RuO(PO4)", "space_group": "C2/c", "property": "Mössbauer parameters", "of": {"nucleus": "99Ru"}, "method": {"name": "r²SCAN", "program": "dft", "known_error": "In our tests its isomer shifts missed 11 measured ones by 0.06 mm/s on average, of a range of 1.9."}, "notes": ["The parameters are for atoms at rest. Velocities are for the γ ray of 89.4 keV. The coupling is eQVzz, for the excited level's tabulated quadrupole moment Q of +231 mb (Stone, IAEA, INDC(NDS)-0833, 2021).", "The hyperfine field rests on the calculated magnetic order, leaves out its orbital and dipolar parts, which can be as large, and isn't given as a value. In our tests on two oxides, with parallel spins, it was 0.9 and 2.9 times the measured one.", "The isomer shift is against Ru metal, from the density at the nucleus by a straight line that is fitted to the measured shifts of 11 sites. Four of those are complex ions, which we calculated in salts of our own choice. We haven't compared this nucleus's calculated couplings with measured ones.", "The gradients are those of the magnetic state, whose order, uneven filling of the orbitals or slight distortion can give a site a gradient or an asymmetry that the structure's symmetry forbids.", "The gradient at Ru depends on how its open d shell is filled, which spin–orbit coupling, left out here, can change. In our tests on four salts of Fe with nearly degenerate d orbitals, the splittings were mostly 1.6 to 3 times too large.", "The remaining notes are on the crystal's structure and ground state.", "r²SCAN can choose the wrong magnetic order, or give one to a crystal that really has none."], "caution": "The crystal's structure or ground state is in some doubt; see the notes after the results.", "structure": {"cell": {"a": 7.287, "b": 7.187, "c": 7.175, "beta": 119.74}, "sites": [["Ru", "4a", 0, 0, 0], ["P", "4e", 0, 0.3809, 0.25], ["O", "4e", 0, 0.9371, 0.25], ["O", "8f", -0.0084, 0.2623, 0.0668], ["O", "8f", 0.1903, 0.5114, 0.3423]], "relaxed_in": "r²SCAN", "starting_structure": "a calculated one from the Alexandria database"}, "values": {"sites": {"Ru": {"isomer_shift_mm_per_s": 0.0, "quadrupole_coupling_mm_per_s": -1.03, "Vzz_1e21_V_per_m2": -13.3, "asymmetry": 0.07, "Vzz_axis": "towards a neighbouring O", "contact_hyperfine_field_T": null}}}, "ground_state": {"method": "r²SCAN", "program": "dft", "energy_above_hull_meV_per_atom": 7, "magnetic_order": "antiferromagnetic"}, "notes_on_the_results": {"notes": ["At Ru the calculation gives a contact hyperfine field of size 39.3 T.", "By Löwdin's projections, Ru's d orbitals hold 5.91 electrons, and dxy + dx²−y² − (dxz + dyz)/2 − dz² is −0.08, with z along the axis of Vzz. These counts move charge from anions to cations, so they compare only between sites with like neighbours, and to about 0.03 electron. A positive imbalance makes Vzz more positive, but uneven p orbitals, which aren't counted, often outweigh it.", "The remaining notes are on the crystal's structure and ground state.", "The crystal lies 7 meV per atom above another structure of this formula, one from our own calculations in space group C2/c too but with its atoms arranged differently.", "Without a U, the gap in r²SCAN of a compound with moments on an open d shell can be several times too narrow.", "The ground state leaves out spin–orbit coupling, which is strong on Ru, and can change or remove the moments, and with them the order and any gap."]}, "run_times": {"this_property": ["r²SCAN single point with electric field gradients (28 atoms, 120 k-points, spin-polarised): 18 s on 16 vCPUs (AMD EPYC).", "r²SCAN single point (28 atoms, 120 k-points, spin-polarised): 28 s on 16 vCPUs (AMD EPYC).", "Together these used 12 vCPU-minutes."]}}